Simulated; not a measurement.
{"formula": "Mg6VH16", "space_group": "Fm-3m", "property": "magnetic moments under pressure", "method": {"name": "r²SCAN, from cells of slightly less and more volume with the shape and atoms relaxed, at 0 K", "program": "dft", "known_error": "In our tests of r²SCAN on three strongly magnetic metals, the net moment's fall with pressure was within 12% of the measured one in two of them, but three times too small in YFe₂, and in 29 crystals whose d ln m/d ln V was 1 or more, another meta-GGA found no magnetic order in half, and typically differed by a factor of two in the rest."}, "notes": ["The remaining notes are on the crystal's structure and ground state.", "r²SCAN can give a metal moments that are too large, or that the real one lacks, and can choose the wrong order."], "values": {"log_moment_slope_with_log_volume": 0.57, "hydrostatic_bulk_modulus_GPa": 58.2}, "structure": {"cell": {"a": 9.347}, "sites": [["Mg", "24d", 0, 0.25, 0.25], ["V", "4a", 0, 0, 0], ["H", "32f", 0.1099, 0.1099, 0.1099], ["H", "32f", 0.3565, 0.3565, 0.3565]], "relaxed_in": "r²SCAN", "starting_structure": "a calculated one from the Materials Project"}, "ground_state": {"method": "r²SCAN", "program": "dft", "energy_above_hull_meV_per_atom": 88, "magnetic_order": "antiferromagnetic"}, "notes_on_the_results": {"notes": ["With 2% less and more volume (steps of 0.02 in ln V), and the shape and atoms relaxed, in the same magnetic order, the pressure changes by +1.20 and −1.12 GPa, which is a bulk modulus of 58.2 GPa.", "The integral of the spin density's size, which is 0.12 μB per atom, changes by −1.09% when squeezed and by +1.18% when stretched, so d ln m/d ln V is 0.57.", "The remaining notes are on the crystal's structure and ground state.", "The ground state's Fermi level lies about 0.7 eV above a gap of about 0.4 eV, with 2 electrons between them for every 46 atoms, and about 1.9 eV below a gap of about 0.6 eV, with 6 holes between them for every 46 atoms."]}, "run_times": {"this_property": ["r²SCAN relaxation in a fixed cell, 5 runs (46 atoms, 216 k-points, spin-polarised): from 10 s (1 step) to 50 s (4 steps) on 16 vCPUs, summing to 2.5 min."]}}